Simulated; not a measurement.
{"title": "Infrared bands before and after a step. Co-reactant's ligand exchange, on amorphous InGaZnO₄ with 6.9 OH per nm²: first MoO₂Cl₂ binds at O–H and loses Cl as HCl; and in this step H₂O replaces the grafted group's Cl with OH, releasing HCl", "sort": "co-reactant's ligand exchange", "process": "Steps of this sort occur in a co-reactant's half-cycle of atomic layer deposition. These molecules and this surface are one of many combinations that were calculated for comparison, and need not be a working process.", "equation": "O–MoO₂Cl* + H₂O → O–MoO₂(OH)* + HCl", "notation": "A star marks what is bound to the surface. The atoms before a grafted atom count the surface's hydrogens that its ligands have taken, and it may be bonded to more.", "surface": "amorphous InGaZnO₄ with 6.9 OH per nm², carrying the product of O–H* + MoO₂Cl₂ → O–MoO₂Cl* + HCl. Its Mo atom is bonded to one O and one OH of the face's own", "molecules": ["MoO₂Cl₂, dichlorodioxomolybdenum", "H₂O, water", "HCl, hydrogen chloride"], "series": [{"series": "on several surfaces: first MoO₂Cl₂ binds at X–H and loses Cl as HCl; and in this step H₂O replaces the grafted group's Cl with OH, releasing HCl", "what_changes": "the surface", "here": "amorphous InGaZnO₄ with 6.9 OH per nm²"}, {"series": "on amorphous InGaZnO₄ with 6.9 OH per nm²: first a precursor of Mo binds at O–H and loses Cl as HCl; and in this step H₂O replaces the grafted group's Cl with OH, releasing HCl", "what_changes": "the rest of the precursor", "here": "MoO₂Cl₂"}], "method": {"structures": "The slab was cut from a glass that the learned potential PET-MAD-S 1.6 quenched from the melt, and that r²SCAN+rVV10 relaxed to zero stress. Its lower part is held, and carries three split water molecules. That potential placed the water, and annealed the slab, and r²SCAN+rVV10 then chose among several forms. This is one patch of 1.2 nm² of one glass, whose sites differ from each other and from other patches'. A learned potential (or in a few steps a rule) proposed the step's product, and r²SCAN+rVV10 in our DFT code relaxed it and the surface before the step. Lower forms may exist. The periodic cell is 10.83 by 10.76 Å at 88°, with about 10 Å of vacuum along z. For this record each method relaxed all but the 49 held atoms again, in that same cell, by our quasi-Newton optimiser on VASP's forces, to 0.015 eV/Å unless a doubt says otherwise.", "dft": "Plane-wave PAW DFT in VASP 6.6.1, with a cutoff of 520 eV, the Γ point alone, Gaussian smearing of 0.01 eV, a dipole correction, and no spin unless a note says so. A value is r²SCAN+rVV10's unless it names another method.", "vibrations": "Each method's force constants are from central differences of its forces, at ±0.03 Å, or ±0.015 Å for an H on C, N, O, F or another H. Only the atoms whose positions are listed move: the added and the reacting groups, some other groups whose bond to H the step stretches, shortens or turns, and some of the atoms that hold them. The others are held in place, and atoms that a translation of the slab relates share their constants.", "bands": "A band gathers nearby modes with one assignment, and gives their summed intensity and their mean wavenumber, weighted by the intensities of r²SCAN+rVV10's modes. Another method's modes, and those with every moving H replaced by D, are matched by overlap, and left out where that is poor. Modes under 300 cm⁻¹ aren't given, nor the slab's own, nor most that are dark because like groups move out of phase. A band's coupling is the kinetic energy that the held neighbours would have as free masses, as a share of its own. It's stated from 4%, where the band is less sure, and the band is left out from 8%, or from 30% for a ligand's own motion. Some that are given still lie among the slab's own phonons, and would mix with them.", "assignments": "Our code makes the assignments, by each bond's share of the potential energy and the bends' kinetic energies. Shares are rough for bends, and for bonds in a ring or a bridge, so a name with a share under half is unsure too. “On” lists a group's bonded neighbours, and a dash says nothing of a bond's order. Symmetric and antisymmetric compare a bridge's bonds to like atoms, and otherwise the like bonds of the atom that is named first. A skeletal bend changes the directions of the named atom's bonds to heavy atoms. Its share is scaled down above 1100 cm⁻¹, where such motion is mostly recoil. A group is called hydrogen-bonded if its H points towards a C, N, O or F within 2.2 Å, and weakly so within 2.6 Å. Those limits are 2.3 and 2.9 Å for a heavier chalcogen or halogen, and 1.8 and 2.05 Å for a hydride. A force constant is the Cartesian one between the bond's two atoms, along the bond, and not a valence one.", "intensities": "An intensity is the usual double-harmonic one, per mole of cells, for only the named directions of the field. The normal one is from the slope of the whole cell's dipole, so it includes the slab's screening, and is that for a field in the vacuum. That slope is found from the forces in fields of ±0.1 V/Å in PBEsol, and otherwise from the displacements. The in-plane one sums both directions, from PBEsol's Born charges by perturbation theory, with no dipole correction. These are rough on so few k-points, and what their sum misses zero by is taken off the slab's own heavy atoms.", "anharmonicity": "“With anharmonicity” is an estimate for stretches of H, which takes each bond as a Morse oscillator whose exponent is from DFT's forces at ±0.06 Å, with one exponent for all of a carbon's H. It's rough for hydrogen-bonded groups."}, "known_errors": ["Against 27 measured bands of groups on oxides and nitrides, mostly as powders or films, r²SCAN+rVV10's wavenumbers (with anharmonicity for stretches of H, and otherwise harmonic) are a median 1.5% off, or 27 cm⁻¹, with 11 too high. 25 are within 6%, and the worst is 9% off. Of 24 differences of 20 cm⁻¹ or more between like bands, 19 have the right sign, and their median error is 60%. 2 more measured bands couldn't be matched with a calculated one. 1 hadn't finished, and couldn't turn the verdict. That missed our marks, which were a median of 2.5%, nine in ten within 6%, four signs in five, and differences to 50%.", "Intensities weren't checked on surfaces. In 21 measured bands of 8 small gases, r²SCAN+rVV10's are a median 18% off, and lie between 0.7 and 1.6 times the measured ones, which are themselves unsure by 10 to 20%.", "The former's intensities of over 10 km/mol changed by a median of under 1% (at most 87%).", "The former's intensities of over 10 km/mol changed by a median 3% (at most 25%).", "Wavenumbers are unscaled, and are for this one structure at rest, with its periodic images moving in phase. Overtones, Fermi resonances, line widths, temperature, other conformers and sites, and coupling to groups that are held are all left out."], "before_the_step": {"moving_atoms": "Ga₂MoH₄O₇Cl", "modes_given": "17 of 45", "bands": [{"assignment": "O–H stretch of OH on Ga and Mo", "at": "O97", "modes": 1, "harmonic_per_cm": {"r²SCAN+rVV10": 3806, "rev-vdW-DF2": 3673, "PBEsol": 3706}, "with_anharmonicity_per_cm": 3620, "harmonic_with_D_per_cm": 2771, "bond_Å": {"r²SCAN+rVV10": 0.962, "rev-vdW-DF2": 0.973, "PBEsol": 0.972}, "force_constant_eV_per_Å2": 49.9}, {"assignment": "O–H stretch of weakly hydrogen-bonded OH on two Zn", "at": "O61", "modes": 1, "harmonic_per_cm": {"r²SCAN+rVV10": 3728, "rev-vdW-DF2": 3599, "PBEsol": 3615}, "with_anharmonicity_per_cm": 3530, "harmonic_with_D_per_cm": 2715, "bond_Å": {"r²SCAN+rVV10": 0.965, "rev-vdW-DF2": 0.976, "PBEsol": 0.977}, "force_constant_eV_per_Å2": 48.0, "hydrogen_bond": "2.57 Å from H to Cl"}, {"assignment": "O–H stretch of weakly hydrogen-bonded OH on two Zn", "at": "O94", "modes": 1, "harmonic_per_cm": {"r²SCAN+rVV10": 3688, "rev-vdW-DF2": 3297, "PBEsol": 3168}, "with_anharmonicity_per_cm": 3493, "harmonic_with_D_per_cm": 2684, "bond_Å": {"r²SCAN+rVV10": 0.969, "rev-vdW-DF2": 0.993, "PBEsol": 1.002}, "force_constant_eV_per_Å2": 46.7, "hydrogen_bond": "2.25 Å from H to O"}, {"assignment": "O–H stretch of hydrogen-bonded OH on Ga and In", "at": "O76", "modes": 1, "harmonic_per_cm": {"r²SCAN+rVV10": 3372, "rev-vdW-DF2": 3228, "PBEsol": 3109}, "with_anharmonicity_per_cm": 3115, "harmonic_with_D_per_cm": 2459, "bond_Å": {"r²SCAN+rVV10": 0.983, "rev-vdW-DF2": 0.995, "PBEsol": 1.003}, "force_constant_eV_per_Å2": 39.7, "hydrogen_bond": "1.75 Å from H to O"}, {"assignment": "bend of OH on Ga and In", "at": "O76", "modes": 1, "harmonic_per_cm": {"r²SCAN+rVV10": 1107, "rev-vdW-DF2": 1097, "PBEsol": 1123}, "harmonic_with_D_per_cm": 815, "normal_intensity_km_per_mol": {"r²SCAN+rVV10": 0.4, "rev-vdW-DF2": 0.3, "PBEsol": 0.2}}, {"assignment": "symmetric Mo–O stretch of O on Mo", "at": "O107", "modes": 1, "harmonic_per_cm": {"r²SCAN+rVV10": 986, "rev-vdW-DF2": 954, "PBEsol": 968}, "harmonic_with_D_per_cm": 986, "bond_Å": {"r²SCAN+rVV10": 1.7, "rev-vdW-DF2": 1.712, "PBEsol": 1.704}, "force_constant_eV_per_Å2": 45.0}, {"assignment": "antisymmetric Mo–O stretch of O on Mo", "at": "O106", "modes": 1, "harmonic_per_cm": {"r²SCAN+rVV10": 936, "rev-vdW-DF2": 909, "PBEsol": 915}, "harmonic_with_D_per_cm": 933, "bond_Å": {"r²SCAN+rVV10": 1.708, "rev-vdW-DF2": 1.72, "PBEsol": 1.715}, "force_constant_eV_per_Å2": 43.3}, {"assignment": "bend of OH on Ga and Mo", "at": "O97", "modes": 1, "harmonic_per_cm": {"r²SCAN+rVV10": 903, "rev-vdW-DF2": 878, "PBEsol": 865}, "harmonic_with_D_per_cm": 693}, {"assignment": "bend of OH on two Zn", "at": "O94", "modes": 1, "harmonic_per_cm": {"r²SCAN+rVV10": 863, "rev-vdW-DF2": 972, "PBEsol": 1011}, "harmonic_with_D_per_cm": 631, "normal_intensity_km_per_mol": {"r²SCAN+rVV10": 0.8, "rev-vdW-DF2": 3.8, "PBEsol": 3.7}}, {"assignment": "Mo–O stretch of O on Ga and Mo", "at": "O66", "share_percent": 45, "mixed_with": "Ga–O stretch of O on Ga and Mo (22%); bend of OH on two Zn (16%)", "modes": 1, "harmonic_per_cm": {"r²SCAN+rVV10": 841, "rev-vdW-DF2": 809, "PBEsol": 824}, "harmonic_with_D_per_cm": 838, "bond_Å": {"r²SCAN+rVV10": 1.829, "rev-vdW-DF2": 1.838, "PBEsol": 1.826}, "force_constant_eV_per_Å2": 25.3}, {"assignment": "bend of OH on two Zn", "at": "O61", "share_percent": 64, "mixed_with": "Mo–O stretch of O on Ga and Mo (18%)", "modes": 1, "harmonic_per_cm": {"r²SCAN+rVV10": 819, "rev-vdW-DF2": 787, "PBEsol": 777}, "harmonic_with_D_per_cm": 616, "normal_intensity_km_per_mol": {"r²SCAN+rVV10": 0.0, "rev-vdW-DF2": 0.1, "PBEsol": 0.5}}, {"assignment": "bend of OH on Ga and In", "at": "O76", "modes": 1, "harmonic_per_cm": {"r²SCAN+rVV10": 682, "rev-vdW-DF2": 667, "PBEsol": 720}, "harmonic_with_D_per_cm": 488}, {"assignment": "bend of OH on two Zn", "at": "O94", "modes": 1, "harmonic_per_cm": {"r²SCAN+rVV10": 661, "rev-vdW-DF2": 843, "PBEsol": 898}, "harmonic_with_D_per_cm": 494}, {"assignment": "Ga–O stretch of OH on Ga and Mo", "at": "O97", "modes": 1, "harmonic_per_cm": {"r²SCAN+rVV10": 587, "rev-vdW-DF2": 562, "PBEsol": 568}, "harmonic_with_D_per_cm": 558, "bond_Å": {"r²SCAN+rVV10": 1.856, "rev-vdW-DF2": 1.868, "PBEsol": 1.856}, "force_constant_eV_per_Å2": 13.0}, {"assignment": "Ga–O stretch of O on Ga and Mo", "at": "O66", "share_percent": 65, "mixed_with": "Mo–O stretch of O on Ga and Mo (27%)", "coupling_percent": 5, "modes": 1, "harmonic_per_cm": {"r²SCAN+rVV10": 484, "rev-vdW-DF2": 463, "PBEsol": 464}, "harmonic_with_D_per_cm": 479, "bond_Å": {"r²SCAN+rVV10": 1.831, "rev-vdW-DF2": 1.846, "PBEsol": 1.835}, "force_constant_eV_per_Å2": 12.2}, {"assignment": "In–O stretch of OH on Ga and In", "at": "O76", "share_percent": 49, "mixed_with": "skeletal bend at OH on Ga and In (23%); skeletal bend at Mo on Cl and four O (17%)", "coupling_percent": 8, "modes": 1, "harmonic_per_cm": {"r²SCAN+rVV10": 407, "rev-vdW-DF2": 395, "PBEsol": 404}, "harmonic_with_D_per_cm": 402, "bond_Å": {"r²SCAN+rVV10": 2.171, "rev-vdW-DF2": 2.193, "PBEsol": 2.173}, "force_constant_eV_per_Å2": 5.3}, {"assignment": "Mo–Cl stretch of Cl on Mo", "at": "Cl108", "share_percent": 38, "mixed_with": "In–O stretch of OH on Ga and In (29%)", "coupling_percent": 6, "modes": 1, "harmonic_per_cm": {"r²SCAN+rVV10": 398, "rev-vdW-DF2": 385, "PBEsol": 397}, "harmonic_with_D_per_cm": 391, "bond_Å": {"r²SCAN+rVV10": 2.338, "rev-vdW-DF2": 2.332, "PBEsol": 2.316}, "force_constant_eV_per_Å2": 10.7}], "strongest_left_out_for_their_coupling": ["bend of OH on Ga and Mo", "Ga–O stretch of OH on Ga and In", "Zn–O stretch of OH on two Zn", "antisymmetric Zn–O stretch of OH on two Zn", "bend of OH on two Zn", "skeletal bend at Mo on Cl and four O"], "positions_Å": "O61 2.80 8.72 14.50; O66 7.09 6.24 16.34; O76 3.66 3.17 15.07; Ga81 8.52 6.44 15.22; Ga83 7.02 9.19 14.28; O94 9.82 10.02 16.15; H95 10.60 10.42 16.56; O97 5.99 8.78 15.77; H98 3.18 8.72 15.39; H101 6.06 9.36 16.53; H104 3.89 3.84 15.75; Mo105 5.29 6.54 16.21; O106 4.65 5.06 16.76; O107 4.79 6.61 14.59; Cl108 4.01 7.86 17.67"}, "after_the_step": {"moving_atoms": "Ga₃MoH₅O₈", "modes_given": "20 of 51", "bands": [{"assignment": "O–H stretch of OH on Ga", "at": "O97", "modes": 1, "harmonic_per_cm": {"r²SCAN+rVV10": 3805, "rev-vdW-DF2": 3677, "PBEsol": 3705}, "with_anharmonicity_per_cm": 3619, "harmonic_with_D_per_cm": 2770, "bond_Å": {"r²SCAN+rVV10": 0.962, "rev-vdW-DF2": 0.973, "PBEsol": 0.972}, "force_constant_eV_per_Å2": 49.7}, {"assignment": "O–H stretch of hydrogen-bonded OH on two Zn", "at": "O61", "modes": 1, "harmonic_per_cm": {"r²SCAN+rVV10": 3730, "rev-vdW-DF2": 3607, "PBEsol": 3574}, "with_anharmonicity_per_cm": 3534, "harmonic_with_D_per_cm": 2717, "bond_Å": {"r²SCAN+rVV10": 0.965, "rev-vdW-DF2": 0.976, "PBEsol": 0.979}, "force_constant_eV_per_Å2": 48.0, "hydrogen_bond": "2.17 Å from H to O"}, {"assignment": "O–H stretch of hydrogen-bonded OH on Ga and In", "at": "O76", "modes": 1, "harmonic_per_cm": {"r²SCAN+rVV10": 3602, "rev-vdW-DF2": 3433, "PBEsol": 3404}, "with_anharmonicity_per_cm": 3389, "harmonic_with_D_per_cm": 2624, "bond_Å": {"r²SCAN+rVV10": 0.972, "rev-vdW-DF2": 0.985, "PBEsol": 0.988}, "force_constant_eV_per_Å2": 44.8, "hydrogen_bond": "2.03 Å from H to O"}, {"assignment": "O–H stretch of hydrogen-bonded OH on two Zn", "at": "O94", "modes": 1, "harmonic_per_cm": {"r²SCAN+rVV10": 3584, "rev-vdW-DF2": 3341, "PBEsol": 3231}, "with_anharmonicity_per_cm": 3372, "harmonic_with_D_per_cm": 2609, "bond_Å": {"r²SCAN+rVV10": 0.974, "rev-vdW-DF2": 0.99, "PBEsol": 0.998}, "force_constant_eV_per_Å2": 44.3, "hydrogen_bond": "2.00 Å from H to O"}, {"assignment": "O–H stretch of hydrogen-bonded OH on Mo", "at": "O109", "modes": 1, "harmonic_per_cm": {"r²SCAN+rVV10": 1806, "rev-vdW-DF2": 1870, "PBEsol": 1202}, "harmonic_with_D_per_cm": 1350, "bond_Å": {"r²SCAN+rVV10": 1.079, "rev-vdW-DF2": 1.081, "PBEsol": 1.173}, "force_constant_eV_per_Å2": 12.2, "hydrogen_bond": "1.37 Å from H to O"}, {"assignment": "torsion of OH on Mo", "at": "O109", "share_percent": 42, "mixed_with": "bend of OH on Mo (42%)", "modes": 1, "harmonic_per_cm": {"r²SCAN+rVV10": 1278, "rev-vdW-DF2": 1225, "PBEsol": 1398}, "harmonic_with_D_per_cm": 934}, {"assignment": "bend of OH on Mo", "at": "O109", "share_percent": 54, "mixed_with": "torsion of OH on Mo (38%)", "modes": 1, "harmonic_per_cm": {"r²SCAN+rVV10": 1149, "rev-vdW-DF2": 1095, "PBEsol": 1180}}, {"assignment": "bend of OH on Ga and In", "at": "O76", "modes": 1, "harmonic_per_cm": {"r²SCAN+rVV10": 1067, "rev-vdW-DF2": 1054, "PBEsol": 1055}, "harmonic_with_D_per_cm": 784, "normal_intensity_km_per_mol": {"r²SCAN+rVV10": 1.2, "rev-vdW-DF2": 0.8, "PBEsol": 1.9}}, {"assignment": "Mo–O stretch of O on Mo", "at": "O106", "modes": 1, "harmonic_per_cm": {"r²SCAN+rVV10": 976, "rev-vdW-DF2": 944, "PBEsol": 947}, "harmonic_with_D_per_cm": 977, "bond_Å": {"r²SCAN+rVV10": 1.705, "rev-vdW-DF2": 1.718, "PBEsol": 1.712}, "force_constant_eV_per_Å2": 46.2}, {"assignment": "bend of OH on two Zn", "at": "O94", "modes": 1, "harmonic_per_cm": {"r²SCAN+rVV10": 945, "rev-vdW-DF2": 983, "PBEsol": 1019}, "harmonic_with_D_per_cm": 687}, {"assignment": "Mo–O stretch of O on Ga and Mo", "at": "O107", "modes": 1, "harmonic_per_cm": {"r²SCAN+rVV10": 922, "rev-vdW-DF2": 897, "PBEsol": 903}, "harmonic_with_D_per_cm": 918, "bond_Å": {"r²SCAN+rVV10": 1.735, "rev-vdW-DF2": 1.742, "PBEsol": 1.74}, "force_constant_eV_per_Å2": 39.7}, {"assignment": "bend of OH on Ga", "at": "O97", "share_percent": 39, "mixed_with": "Mo–O stretch of OH on Mo (35%)", "modes": 1, "harmonic_per_cm": {"r²SCAN+rVV10": 852, "rev-vdW-DF2": 830}}, {"assignment": "Mo–O stretch of O on Ga and Mo", "at": "O66", "share_percent": 52, "modes": 1, "harmonic_per_cm": {"r²SCAN+rVV10": 823, "rev-vdW-DF2": 800}, "normal_intensity_km_per_mol": {"r²SCAN+rVV10": 0.0, "rev-vdW-DF2": 0.3}, "bond_Å": {"r²SCAN+rVV10": 1.822, "rev-vdW-DF2": 1.834, "PBEsol": 1.829}, "force_constant_eV_per_Å2": 27.9}, {"assignment": "Mo–O stretch of OH on Mo", "at": "O109", "share_percent": 28, "mixed_with": "bend of OH on Ga (24%); Mo–O stretch of O on Ga and Mo (23%)", "modes": 1, "harmonic_per_cm": {"r²SCAN+rVV10": 814, "rev-vdW-DF2": 786}, "normal_intensity_km_per_mol": {"r²SCAN+rVV10": 0.4, "rev-vdW-DF2": 0.2}, "bond_Å": {"r²SCAN+rVV10": 1.832, "rev-vdW-DF2": 1.843, "PBEsol": 1.814}, "force_constant_eV_per_Å2": 26.7}, {"assignment": "bend of OH on two Zn", "at": "O61 O94", "modes": 2, "harmonic_per_cm": {"r²SCAN+rVV10": 767, "rev-vdW-DF2": 772, "PBEsol": 798}, "range_per_cm": [764, 780], "by_field_per_cm": {"normal": 777, "in_plane": 767}, "harmonic_with_D_per_cm": 579}, {"assignment": "bend of OH on Ga and In", "at": "O76", "share_percent": 80, "mixed_with": "Ga–O stretch of OH on Ga and In (16%)", "modes": 1, "harmonic_per_cm": {"r²SCAN+rVV10": 580, "rev-vdW-DF2": 590, "PBEsol": 612}, "harmonic_with_D_per_cm": 421, "normal_intensity_km_per_mol": {"r²SCAN+rVV10": 0.0, "rev-vdW-DF2": 0.0, "PBEsol": 0.2}}, {"assignment": "Ga–O stretch of OH on Ga", "at": "O97", "modes": 1, "harmonic_per_cm": {"r²SCAN+rVV10": 542, "rev-vdW-DF2": 519}, "harmonic_with_D_per_cm": 520, "bond_Å": {"r²SCAN+rVV10": 1.863, "rev-vdW-DF2": 1.878, "PBEsol": 1.889}, "force_constant_eV_per_Å2": 12.7}, {"assignment": "Ga–O stretch of OH on Ga and In", "at": "O76", "share_percent": 71, "modes": 1, "harmonic_per_cm": {"r²SCAN+rVV10": 533, "rev-vdW-DF2": 517, "PBEsol": 517}, "harmonic_with_D_per_cm": 523, "bond_Å": {"r²SCAN+rVV10": 1.898, "rev-vdW-DF2": 1.901, "PBEsol": 1.899}, "force_constant_eV_per_Å2": 9.8}, {"assignment": "Ga–O stretch of O on Ga and Mo", "at": "O66", "share_percent": 76, "mixed_with": "Mo–O stretch of O on Ga and Mo (17%)", "modes": 1, "harmonic_per_cm": {"r²SCAN+rVV10": 511, "rev-vdW-DF2": 494, "PBEsol": 507}, "harmonic_with_D_per_cm": 510, "bond_Å": {"r²SCAN+rVV10": 1.844, "rev-vdW-DF2": 1.856, "PBEsol": 1.841}, "force_constant_eV_per_Å2": 11.7}], "strongest_left_out_for_their_coupling": ["torsion of OH on Ga", "skeletal bend at Mo on four O", "antisymmetric Zn–O stretch of OH on two Zn", "bend of OH on two Zn", "symmetric Zn–O stretch of OH on two Zn", "In–O stretch of OH on Ga and In"]}, "difference_spectrum": {"about": "r²SCAN+rVV10's harmonic spectrum of the moving groups alone, after the step less before, for a field along the normal, with Gaussian lines 20 cm⁻¹ wide at half height. These are its largest peaks above 1030 cm⁻¹ that come from the bands given, each as the km/mol of one line of the same height. A band that only shifts makes a loss beside a gain, though one of the two can be too low or too weak to be listed. Gases aren't included. Nor are any groups that were held, whose intensities can change by as much or more, as an adsorbate screens or turns them.", "peaks": [{"per_cm": 3810, "mostly": "O–H stretch of OH on Ga and Mo"}, {"per_cm": 3743, "mostly": "O–H stretch of hydrogen-bonded OH on two Zn"}, {"per_cm": 3724, "mostly": "O–H stretch of weakly hydrogen-bonded OH on two Zn"}, {"per_cm": 3688, "mostly": "O–H stretch of weakly hydrogen-bonded OH on two Zn"}, {"per_cm": 3602, "mostly": "O–H stretch of hydrogen-bonded OH on Ga and In"}, {"per_cm": 3372, "mostly": "O–H stretch of hydrogen-bonded OH on Ga and In"}, {"per_cm": 1806, "mostly": "O–H stretch of hydrogen-bonded OH on Mo"}, {"per_cm": 1278, "mostly": "torsion of OH on Mo"}, {"per_cm": 1149, "mostly": "bend of OH on Mo"}, {"per_cm": 1067, "gain": 1.2, "mostly": "bend of OH on Ga and In"}], "held_groups": "By PBEsol's forces in fields of ±0.1 V/Å, and with each bond as a local mode, the held bonds' stretches' summed normal intensity goes from 50 to 43 km/mol for 3 O–H."}, "run_times": ["r²SCAN+rVV10 relaxation in VASP, after a rough warm-up in PBEsol, 2 runs (108 to 109 atoms): 2,512 to 3,636 s each on 32 vCPUs (AMD EPYC).", "r²SCAN+rVV10 force constants and dipole derivatives by finite differences in VASP, after a rough warm-up in PBEsol, 13 runs (108 to 109 atoms): 2,029 to 8,941 s each on 32 vCPUs (AMD EPYC, Intel Xeon).", "rev-vdW-DF2 relaxation in VASP, after a rough warm-up in PBEsol, 2 runs (108 to 109 atoms): 5,340 to 6,764 s each on 16 vCPUs (AMD EPYC).", "rev-vdW-DF2 force constants and dipole derivatives by finite differences in VASP, after a rough warm-up in PBEsol, 11 runs (108 to 109 atoms): 2,023 to 24,237 s each on 16 vCPUs (AMD EPYC, Intel Xeon).", "PBEsol relaxation in VASP, after a rough warm-up in PBEsol, 2 runs (108 to 109 atoms): 3,683 to 4,262 s each on 16 vCPUs (AMD EPYC, Intel Xeon).", "PBEsol force constants and dipole derivatives by finite differences in VASP, after a rough warm-up in PBEsol, 11 runs (108 to 109 atoms): 890 to 7,919 s each on 16 vCPUs (AMD EPYC, Intel Xeon).", "PBEsol Born charges by perturbation theory in VASP, after a rough warm-up in PBEsol, 2 runs (108 to 109 atoms): 4,841 to 9,239 s each on 16 vCPUs (AMD EPYC, Intel Xeon).", "PBEsol forces in two fields along the normal in VASP, after a rough warm-up in PBEsol, 2 runs (108 to 109 atoms): 722 to 1,111 s each on 16 vCPUs (AMD EPYC)."]}